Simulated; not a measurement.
{"formula": "YCuHfS4", "space_group": "Imma", "property": "effective masses", "method": {"name": "r²SCAN without spin–orbit coupling or phonons, as the bare bands' conductivity masses, averaged over each edge's carriers at 300 K", "program": "The DFT code and BoltzTraP2 26.3.1"}, "notes": ["A carrier's mass is the harmonic mean over directions.", "The distance to the next band is the least at one k-point, among the states within 0.1 eV of the edge.", "A density-of-states mass gives the effective density of states at 300 K, and can lie under the conductivity mass where a band isn't parabolic.", "The remaining notes are on the crystal's structure and ground state.", "r²SCAN puts Cu's and Ag's filled d levels too high, so such a compound's gap is typically 0.6 to 1.1 eV too narrow, and can close."], "caution": "Some of these results are doubtful; see the notes after them.", "structure": {"cell": {"a": 7.431, "b": 7.594, "c": 10.681}, "sites": [["Y", "4a", 0, 0, 0], ["Cu", "4e", 0, 0.25, 0.6212], ["Hf", "4c", 0.25, 0.25, 0.25], ["S", "8h", 0, 0.0138, 0.2552], ["S", "8i", 0.244, 0.25, 0.4873]], "relaxed_in": "r²SCAN", "starting_structure": "a calculated one from the Alexandria database"}, "values": {"electron_mass_mₑ": 0.27, "electron_masses_by_direction_mₑ": {"along a": 0.26, "along b": 0.27, "along c": 0.28}, "electron_density_of_states_mass_mₑ": 0.24, "effective_density_of_conduction_states_at_300_K_per_cm3": 3e+18, "conduction_bottom_at": "Γ", "distance_to_the_next_conduction_band_eV": 0.48, "hole_mass_mₑ": 0.57, "hole_masses_by_direction_mₑ": {"along a": 0.28, "along c": 0.83, "along b": 2.1}, "hole_density_of_states_mass_mₑ": 0.72, "effective_density_of_valence_states_at_300_K_per_cm3": 1.5e+19, "valence_top_at": "Γ", "distance_to_the_next_valence_band_eV": 0.06}, "ground_state": {"method": "r²SCAN", "program": "dft", "energy_above_hull_meV_per_atom": 10, "magnetic_order": "none"}, "notes_on_the_results": {"notes": ["The gap of these bands, 0.27 eV, is well under HSE06's with spin–orbit coupling, 0.99, so a light band's mass is probably too light."], "on_the_method": {"known_error": "These bands' gap is far from HSE06's, which our tests don't cover, and a light band's mass can then be off by a factor of two or more."}}, "run_times": {"this_property": ["r²SCAN single point with band energies (14 atoms, 72 k-points, bands at 38 k-points): 18 s on 4 vCPUs (AMD EPYC).", "r²SCAN single point with band energies, 5 runs (14 atoms, 72 k-points): from 15 s (bands at 193 k-points) to 20 s (bands at 320 k-points) on 16 vCPUs (AMD EPYC), summing to 89 s.", "BoltzTraP2, band interpolation and Boltzmann transport (14 atoms, 4 bands, 476 irreducible k-points): 20 s on 4 vCPUs (AMD EPYC).", "Together these used 26 vCPU-minutes."]}}